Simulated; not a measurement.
{"formula": "BaPuBr4", "space_group": "C2/c", "property": "refractive index and optical absorption", "method": {"name": "r²SCAN+rVV10 by independent particles, moved to HSE06's gap, without excitons, local fields, phonons or spin–orbit coupling", "program": "dft", "known_error": "In our test on PbTe, whose gap spin–orbit coupling nearly closes, this method falsely made it a solar cell of 28% efficiency."}, "notes": ["Spin–orbit coupling, which is left out, splits a partly filled f shell, and may change the gap and this spectrum markedly.", "The onsets share the error of HSE06's gap. We have no test on such magnets, and in our tests on four magnetic dioxides of actinides HSE06 missed the measured gap by 0.3 eV on average.", "Coordinates of k are in the reciprocal axes of the conventional cell.", "The remaining notes are on the crystal's structure and ground state.", "A partly filled 5f shell has several states in r²SCAN, and a calculation can end in one that is up to 0.1 eV per atom above the lowest, with another gap and another ranking of the magnetic orders. In our tests, r²SCAN put plutonium's dihalides, Pu₂Cl₅ and Pu₂Br₅ 50 to 150 meV per atom below mixtures of the metal and the trihalide. That is doubtful, since a study of the phase diagram of Pu and PuCl₃ found no lower chloride (Los Alamos report LADC-5728).", "r²SCAN puts the filled 5f levels of plutonium too high and the empty ones too low, so the real gap may be much wider than r²SCAN's, as it was by 1.5 to 2 eV in our tests of three dioxides.", "The ground state's two gaps alone don't show whether spin–orbit coupling has inverted the bands.", "With spin–orbit coupling a gap in r²SCAN+rVV10 is usually too narrow, unless the bands are inverted, so it needn't be nearer the real one than the gap without.", "r²SCAN+rVV10 can choose the wrong magnetic order, or give one to a crystal that really has none."], "caution": "Some of these results are doubtful; see the notes after them.", "values": {"refractive_index_at_long_wavelengths": 2.09, "electronic_permittivity": 4.38, "refractive_index_at_589_nm": 2.41, "refractive_index_at_589_nm_by_polarisation": {"along b": 2.03, "perpendicular to the bc plane": 2.08, "along c": 3.0}, "birefringence_at_long_wavelengths": 0.329, "birefringence_at_589_nm": 0.97, "abbe_number": null, "onset_of_direct_absorption_at_1_per_μm_eV": 1.58, "onset_above_band_gap_eV": 0.26, "onset_of_direct_absorption_at_10_per_μm_eV": 2.39, "direct_absorption_at_589_nm_per_μm": 0.6, "efficiency_of_an_ideal_solar_cell_0.5_μm_thick_by_direct_absorption_percent": 14.6}, "structure": {"cell": {"a": 9.59, "b": 13.99, "c": 6.867, "beta": 121.48}, "sites": [["Ba", "4e", 0, 0.1364, 0.25], ["Pu", "4e", 0, 0.5005, 0.25], ["Br", "8f", 0.1128, 0.326, 0.5827], ["Br", "8f", 0.2036, 0.0625, 0.782]], "relaxed_in": "r²SCAN+rVV10", "starting_structure": "a calculated one from the Alexandria database"}, "ground_state": {"method": "r²SCAN+rVV10", "program": "dft", "energy_above_hull_meV_per_atom": 0, "magnetic_order": "ferromagnetic", "kind_of_order_is_decided_in_this_method": false}, "notes_on_the_results": {"notes": ["Spin–orbit coupling takes much of r²SCAN+rVV10's gap, so this spectrum, which lacks it, may be far from the real one.", "Every transition is moved up by 0.74 eV, which makes the least direct gap 1.33 eV, as in HSE06. That is also its band gap.", "The transition across r²SCAN+rVV10's least direct gap, at the zone-boundary point k = (0.5, 0.5, 0), is forbidden or nearly so: its Kane energy 2|p|²/m is under 0.01 eV. No transition at that point up to 3.0 eV higher has a mean Kane energy of 1 eV.", "Some polarisation reaches 1 per μm at 1.56 eV, and each has done so by 2.12 eV. But they don't all reach it at once until 2.57 eV.", "Up to 8 eV, the mean ε₂, smoothed by 0.1 eV, has peaks of 4.8 at 2.5 eV and 0.65 at 5.2 eV.", "Light of 589 nm lies above the direct gap, so the index there is the real part of a complex one, which we haven't tested and which can change fast with the wavelength. The mean index doesn't rise from 656 nm to 486, where it is 2.28 and 1.68, so it has no Abbe number.", "Sunlight (AM1.5G) offers 35.3 mA/cm² above the band gap of 1.33 eV, of which a film 500 nm thick on a mirror, with no reflection at its front, absorbs 15.8. With only the radiative loss of a perfect absorber with that gap, a film's efficiency would be 14.6%. That is as uncertain as the absorption near the edge.", "The shift exceeds the gap that it corrects, so the strength of the absorption near the edge is uncertain. Where that absorption is strong, the index is uncertain too, even at long wavelengths. In a magnet one shift for all transitions is crude, and those within an ion's own shell, which colour many such crystals, are missing. With Pu, spin–orbit coupling could lower the edge by anything from almost nothing to about 1.2 eV, and no value from this spectrum is corrected for that. If p, d or f levels of Pu form a band edge, spin–orbit coupling mixes them, which can brighten a weak or forbidden transition, though not one that parity forbids, and can shrink the spread between polarisations. r²SCAN+rVV10 misplaces the f levels of Pu, so the transitions from or to them are unreliable.", "The remaining notes are on the crystal's structure and ground state.", "The ground state's moments on plutonium are the spins alone, without the orbital moments that spin–orbit coupling brings. The real moments on plutonium, and their order, may be quite different, or they may vanish.", "The magnetic order is undecided, since the lowest states are too close to rank with confidence."]}, "run_times": {"this_property": ["HSE06 single point with band energies, with its SCF unconverged, 2 runs (12 atoms, 3×3×3 k-mesh, bands at 7 k-points, spin-polarised): 1.9 to 2.1 min each on 16 vCPUs (Intel Xeon).", "PBEsol+U single point, 2 runs (12 atoms, 12 k-points, spin-polarised): 33 to 39 s each on 4 vCPUs (Intel Xeon).", "PBEsol+U search for the lowest filling of the orbitals (12 atoms, 12 k-points, spin-polarised, light settings): 71 s on 4 vCPUs (Intel Xeon).", "HSE06 single point with band energies (12 atoms, 3×3×3 k-mesh, bands at 7 k-points, spin-polarised): 9.9 min on 16 vCPUs (Intel Xeon).", "r²SCAN+rVV10 single point with independent-particle optics, 2 runs (12 atoms, 128 k-points, spin-polarised): 11 min (1 k-point for the optics, 54 empty bands) and 22 min (102 empty bands, k·p interpolation between the k-points) on 16 vCPUs (Intel Xeon).", "Together these used 13 vCPU-hours."]}}